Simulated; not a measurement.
{"formula": "CdIn4P4S", "space_group": "R3m", "property": "Seebeck coefficient against doping and temperature", "of": {"carriers": "electrons"}, "method": {"name": "Boltzmann equation at a constant relaxation time, on HSE06's bands with spin–orbit coupling, as our own script fitted them to its levels and r²SCAN's", "program": "The DFT code and BoltzTraP2 26.3.1", "known_error": "In our tests on 16 doped crystals with gaps under 1 eV in r²SCAN, it missed 66 measured coefficients by 20 μV/K in the median, and nine in ten by under 70. Our checks add no k-points between the lines that a note describes, so a value can occasionally be off by several times what they show, above all where many bands cross near an edge, as in a supercell."}, "notes": ["Each mass is that of one parabolic band with as many electrons and the same conductivity or Seebeck coefficient.", "The values without an axis are for grains of all orientations side by side.", "While one sign of carrier conducts, the coefficient depends on how the relaxation time changes with energy, and not on its length. The second set of values has scattering in proportion to the density of states, which in doped crystals missed measurements by more, nearly always falling short, and sometimes had the wrong sign.", "The highest power factor is sought among the dopings of 10¹⁷ to 10²¹ per cm³ that give the coefficient the carriers' own sign, and leave the Fermi level within 0.5 eV of the gap.", "Doping only moves the Fermi level in the static crystal's bands, which is crude at 10²¹ per cm³. Phonon drag and polarons are left out, and whether the crystal can be so doped or so heated isn't calculated."], "caution": "Some of these results are doubtful; see the notes after them.", "values": {"net_doping_per_cm3": [1e+18, 1e+19, 1e+20, 1e+21], "seebeck_coefficient_microvolt_per_K": {"300 K": [-208, -69, null, null], "600 K": [-297, -127, null, null], "900 K": [-354, -173, null, null]}, "seebeck_coefficient_with_scattering_by_density_of_states_microvolt_per_K": {"300 K": [-160, -35, null, null], "600 K": [-240, -76, null, null], "900 K": [-290, -112, null, null]}, "seebeck_coefficient_by_axis_microvolt_per_K": {"a": {"300 K": [-208, -68, null, null], "600 K": [-297, -127, null, null], "900 K": [-355, -174, null, null]}, "c": {"300 K": [-207, -69, null, null], "600 K": [-297, -127, null, null], "900 K": [-353, -171, null, null]}}, "conductivity_over_relaxation_time_1e18_per_ohm_m_s": {"300 K": [0.25, 2.2, null, null], "600 K": [0.23, 2.1, null, null], "900 K": [0.21, 1.9, null, null]}, "conductivity_over_relaxation_time_by_axis_1e18_per_ohm_m_s": {"a": {"300 K": [0.25, 2.2, null, null], "600 K": [0.23, 2.1, null, null], "900 K": [0.21, 1.9, null, null]}, "c": {"300 K": [0.26, 2.2, null, null], "600 K": [0.23, 2.1, null, null], "900 K": [0.21, 2.0, null, null]}}, "undoped_seebeck_coefficient_microvolt_per_K": {"600 K": -813, "900 K": -543}, "undoped_seebeck_coefficient_with_scattering_by_density_of_states_microvolt_per_K": {"600 K": -1074, "900 K": -716}, "undoped_seebeck_coefficient_by_axis_microvolt_per_K": {"a": {"600 K": -679, "900 K": -453}, "c": {"600 K": -1132, "900 K": -757}}, "undoped_conductivity_over_relaxation_time_1e18_per_ohm_m_s": {"600 K": 1.3e-05, "900 K": 0.0015}, "undoped_conductivity_over_relaxation_time_by_axis_1e18_per_ohm_m_s": {"a": {"600 K": 1.4e-05, "900 K": 0.0016}, "c": {"600 K": 1.2e-05, "900 K": 0.0013}}, "undoped_carriers_of_each_sign_per_cm3": {"600 K": 49000000000000.0, "900 K": 6100000000000000.0}, "fermi_level_above_the_conduction_band_bottom_eV": {"300 K": [0.02, 0.15, null, null], "600 K": [-0.04, 0.13, null, null], "900 K": [-0.12, 0.09, null, null]}, "conductivity_mass_in_electron_masses": {"300 K": [0.11, 0.13, null, null], "600 K": [0.12, 0.13, null, null], "900 K": [0.13, 0.14, null, null]}, "seebeck_mass_in_electron_masses": {"300 K": [0.1, 0.11, null, null], "600 K": [0.11, 0.11, null, null], "900 K": [0.11, 0.12, null, null]}, "highest_power_factor_over_relaxation_time_1e10_W_per_m_K2_s": {"300 K": 1.2, "600 K": 3.4, "900 K": 6.0}, "doping_at_that_power_factor_per_cm3": {"300 K": 3e+18, "600 K": 9e+18, "900 K": 2e+19}, "seebeck_coefficient_at_that_power_factor_microvolt_per_K": {"300 K": -132, "600 K": -136, "900 K": -138}, "gap_of_these_bands_eV": 1.28}, "structure": {"cell": {"a": 4.156, "c": 50.997}, "sites": [["Cd", "3a", 0, 0, 0], ["In", "3a", 0, 0, 0.1988], ["In", "3a", 0, 0, 0.3988], ["In", "3a", 0, 0, 0.5985], ["In", "3a", 0, 0, 0.7988], ["P", "3a", 0, 0, 0.0491], ["P", "3a", 0, 0, 0.2492], ["P", "3a", 0, 0, 0.4491], ["P", "3a", 0, 0, 0.8491], ["S", "3a", 0, 0, 0.6475]], "relaxed_in": "r²SCAN+rVV10", "starting_structure": "a calculated one, made by putting other elements into a structure from the Materials Project or the Crystallography Open Database and relaxing it with the learned potential PET-OMat"}, "ground_state": {"method": "r²SCAN+rVV10", "program": "dft", "energy_above_hull_meV_per_atom": 8, "magnetic_order": "none"}, "notes_on_the_results": {"notes": ["The bands are r²SCAN's, corrected by a fit to HSE06's own levels at 40 k-points. Near the edges the fit misses a point that is left out of it by about 2 meV, on average.", "The bands have a gap of 1.28 eV, against a gap of 0.93 eV in r²SCAN with spin–orbit coupling.", "The sums count the calculated bands' states within 1.2 eV of the band edges, with BoltzTraP2's limit on the Fermi function's argument (fd._FD_XMAX) set to 60. For the second set, our script finds the mean squared velocity at each energy in bins of 0.005 meV, on up to eight randomly shifted k-meshes.", "BoltzTraP2 interpolated the bands from 454 k-points that symmetry leaves distinct, and misses further points near the edges by about 1 meV. The crystal's lattice planes lie up to 17.0 Å apart, so each k-point near a band edge was put on a line of 16 across the zone, at right angles to those planes. As a check, the sums were repeated with lines of half as many, and with a Fourier series that is smoother from one line to the next, each time with other random shifts. That changes the given tables of Seebeck coefficients and conductivities by 1% or less, with a coefficient's size taken as at least 86 μV/K and at most 500.", "The undoped values hang on the gap, and the coefficient above all on the assumption that electrons and holes have the same relaxation time. At 600 and 900 K they hold only for a perfect crystal, since a real one's defects can outnumber so few carriers. At 300 K so few carriers cross the gap that they aren't given.", "A null Seebeck coefficient at one doping is where the Fermi level would lie over 0.5 eV beyond the gap, which wasn't calculated.", "The remaining notes are on the crystal's structure and ground state.", "At its size, the gap in r²SCAN+rVV10 is typically 20 to 40% too narrow, by our tests, and can be under half the real one."]}, "run_times": {"this_property": ["r²SCAN single point, 2 runs (10 atoms): 7 s (49 k-points) and 16 s (196 k-points) on 4 vCPUs (AMD EPYC).", "r²SCAN single point with band energies, 2 runs (10 atoms, 121 k-points): 10 s (bands at 3 k-points) and 31 s (bands at 72 k-points) on 4 vCPUs (AMD EPYC).", "r²SCAN+SOC single point with band energies, 9 runs (10 atoms, 100 k-points): from 10 s (bands at 4 k-points) to 44 s (bands at 127 k-points) on 16 vCPUs (AMD EPYC), summing to 3.7 min.", "Gaussian-process model of a hybrid's correction to the bands, 3 runs: 1 to 2 s each on 4 vCPUs (AMD EPYC), summing to 4 s.", "HSE06+SOC single point with band energies, 2 runs (10 atoms, 16 k-points, light settings): 3.8 min (bands at 16 k-points) and 4.7 min (bands at 20 k-points) on 16 vCPUs (AMD EPYC).", "BoltzTraP2, band interpolation and Boltzmann transport, 3 runs (10 atoms, 26 bands): from 51 s to 62 s (both of those: 454 irreducible k-points) on 4 vCPUs (Intel Xeon), summing to 2.8 min.", "Together these used 3.5 vCPU-hours."]}}